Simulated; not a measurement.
{"material": "amorphous Si₇₆K₂₄ oxide", "family": "silicate glasses and oxynitrides", "design": {"base": "Si", "second": "K", "second_percent": 24, "third": null, "third_percent": 0, "fourth": null, "fourth_percent": 0, "nitrogen": 0}, "nominal_atomic_percent": {"K": 9.09, "O": 62.12, "Si": 28.79}, "method": "One cell of this glass, which learned potentials quenched from the melt and DFT then relaxed. One cell's values scatter about the glass's. Springs kept the hot anions from pairing. So fast a quench leaves more disorder than a real glass has, and the composition may really crystallise or unmix. VASP then calculated the cells in r²SCAN+rVV10 at one k-point, without spin. A cell counts as relaxed if no force is over 0.15 eV/Å. A learned potential proposes how the ions follow a strain or a field, and directions in which it slides are pinned. That can leave one cell's modulus a fifth too high. The moduli are Voigt's averages, an upper bound. Neighbours are counted within 1.32 times the cation's usual distance to its three nearest anions, and their means are over the cations. The mean bond length averages each kind of bond's median. The formation energy is from the elements' crystals and molecules, whose runs had their own cutoff and k-meshes, with no correction. The electrons' responses are plain r²SCAN's. The spectrum is of independent electrons on a finer mesh, with the empty bands raised by HSE06's shift. Tauc's line is fitted where α is 30,000 to 200,000 per cm, and no gap is given where it ends well below the cells' lowest transitions. The index is at 633 nm, from ε∞ in a finite field, with that spectrum's dispersion.", "check_against_measurements": {"summary": "Against measurements on dense films and bulk glasses of oxides and oxynitrides, this method's mean error, and its root-mean-square error in a change, were: density 1% low and 5% (45 cases); Young's modulus 18% low and 21% (29 cases); index 1% high and 3% (34 cases); dielectric constant κ 3% low and 37% (76 cases); Tauc gap 13% low and 23% (31 cases, and 1 with no value). Over amorphous materials of all sorts, they were 1% high and 2% for 50 bond lengths, and 1% high and 13% for 53 coordination numbers. No formation energy or thermal conductivity was compared.", "properties": {"density": {"bar": "met", "least_change_taken_as_resolved": "12%"}, "Young's modulus": {"bar": "missed, with an error in a change of 21% (23% among films), against a bar of 11% and 64% for predicting no change", "least_change_taken_as_resolved": "26%"}, "refractive index": {"bar": "missed, with an error in a change of 4.1% among films, against a bar of 3.5% and 19% for predicting no change", "least_change_taken_as_resolved": "7%"}, "dielectric constant κ": {"bar": "missed, with an error in a change of 37% (45% among films), against a bar of 15% and 90% for predicting no change", "least_change_taken_as_resolved": "57%"}, "Tauc gap": {"bar": "missed, with an error in a change of 23%, against a bar of 9% and 39% for predicting no change", "least_change_taken_as_resolved": "26%"}, "mean bond length": {"bar": "missed, with an error in a change of 2.7% among films, against a bar of 2% and 22% for predicting no change", "least_change_taken_as_resolved": "4%"}, "mean coordination number": {"bar": "missed, with an error in a change of 13% (15% among films), against a bar of 10% and 69% for predicting no change", "least_change_taken_as_resolved": "17%"}}}, "atoms_in_the_cell": {"K": 8, "O": 62, "Si": 29}, "density_g_per_cm3": 2.267, "youngs_modulus_gpa": 38.423, "mean_coordination": 4.514, "mean_bond_length_angstrom": 1.999, "formation_energy_ev_per_atom": -2.9, "static_dielectric_constant": 4.974, "refractive_index": 1.473, "tauc_gap_ev": 6.692, "bulk_modulus_gpa": 20.118, "shear_modulus_gpa": 16.258, "electronic_dielectric_constant": 2.145, "hse06_gap_between_levels_at_gamma_ev": 5.521, "failures": [], "structure_from_the_learned_potential": {"cubic_cell_side_angstrom": 11.782, "positions_angstrom": {"K": [[10.216, 4.371, 11.309], [1.061, 10.224, 8.422], [10.788, 1.668, 8.949], [1.487, 6.934, 10.443], [4.978, 5.962, 10.292], [3.849, 7.454, 6.42], [0.507, 0.391, 0.178], [10.273, 9.18, 0.221]], "O": [[5.614, 8.631, 9.217], [7.148, 8.073, 7.225], [7.201, 1.529, 10.381], [8.262, 2.463, 4.602], [7.759, 11.732, 0.606], [6.913, 1.285, 6.635], [2.013, 0.546, 9.935], [10.542, 3.497, 3.6], [11.158, 6.654, 0.488], [6.405, 10.553, 7.549], [1.053, 9.771, 0.982], [1.686, 9.005, 3.523], [10.567, 10.63, 9.582], [1.859, 2.917, 7.851], [4.579, 1.56, 9.768], [3.331, 0.678, 7.656], [6.255, 4.849, 1.503], [2.992, 8.501, 8.71], [6.017, 9.731, 0.859], [9.698, 1.624, 11.446], [11.674, 8.698, 5.449], [7.55, 2.564, 0.98], [5.679, 0.059, 2.33], [4.178, 10.802, 9.549], [5.036, 2.573, 1.884], [2.044, 5.427, 7.102], [5.407, 6.452, 3.612], [5.724, 1.774, 4.305], [9.97, 9.307, 7.303], [1.751, 7.252, 1.559], [1.537, 6.871, 5.088], [3.391, 1.026, 3.2], [6.361, 3.673, 6.02], [10.721, 11.068, 5.52], [0.486, 4.983, 2.247], [5.319, 7.216, 0.991], [7.496, 6.354, 5.349], [4.146, 4.067, 7.386], [2.793, 4.861, 9.585], [3.998, 8.663, 11.137], [11.297, 5.979, 6.682], [8.166, 9.479, 9.209], [8.857, 6.07, 7.62], [7.623, 11.056, 5.29], [3.612, 9.126, 1.86], [0.815, 0.686, 6.843], [7.51, 6.935, 2.637], [9.202, 9.102, 4.686], [7.801, 10.313, 2.752], [5.627, 3.46, 11.219], [1.367, 2.728, 3.115], [6.288, 3.344, 8.712], [8.797, 11.571, 7.718], [10.521, 4.267, 8.665], [11.483, 7.295, 3.164], [2.595, 2.035, 5.466], [0.769, 4.423, 4.942], [0.906, 0.481, 4.233], [10.675, 1.815, 5.537], [6.2, 5.709, 7.585], [6.625, 8.711, 4.464], [9.598, 4.11, 6.099]], "Si": [[0.69, 7.982, 4.252], [6.071, 6.316, 2.09], [7.442, 11.568, 6.823], [6.804, 10.932, 1.616], [10.123, 5.033, 7.368], [2.097, 1.577, 3.993], [3.447, 0.469, 9.316], [6.834, 2.284, 5.354], [7.806, 9.821, 4.286], [9.76, 3.012, 4.951], [11.669, 0.56, 5.499], [4.959, 1.357, 2.948], [4.094, 9.196, 9.583], [9.455, 10.277, 8.552], [0.925, 5.649, 5.982], [1.972, 8.883, 1.886], [0.335, 3.945, 3.458], [4.73, 8.748, 0.785], [10.35, 9.522, 5.756], [6.827, 9.195, 8.347], [6.132, 3.328, 0.974], [2.196, 1.6, 6.987], [8.178, 1.409, 11.719], [5.906, 2.407, 9.983], [5.731, 4.141, 7.428], [6.83, 7.141, 4.13], [2.686, 4.314, 8.133], [0.261, 6.551, 1.778], [7.485, 6.523, 6.968]]}}, "structure_relaxed_by_dft": {"cubic_cell_side_angstrom": 11.579, "positions_angstrom": {"K": [[9.866, 4.393, 11.444], [0.939, 10.227, 8.689], [11.006, 1.832, 9.114], [0.593, 6.645, 9.653], [4.437, 5.714, 10.322], [3.893, 7.607, 6.261], [0.963, 0.864, 0.545], [10.117, 9.511, 0.393]], "O": [[5.297, 8.369, 8.872], [7.041, 7.948, 7.054], [7.513, 1.438, 10.191], [8.02, 2.659, 4.555], [7.759, 11.487, 0.682], [6.441, 1.211, 6.19], [2.194, 0.909, 9.848], [10.318, 3.608, 3.541], [10.844, 6.771, 0.508], [6.043, 10.342, 7.258], [1.115, 9.911, 1.006], [1.642, 9.034, 3.53], [10.13, 10.785, 9.489], [1.813, 2.861, 7.594], [4.953, 1.232, 9.42], [3.312, 0.634, 7.471], [5.769, 4.544, 1.435], [2.648, 8.226, 8.597], [5.977, 9.488, 0.709], [9.829, 1.61, 0.04], [11.523, 8.54, 5.537], [7.493, 2.529, 0.982], [5.674, 11.422, 2.428], [3.87, 10.496, 9.39], [4.876, 2.089, 1.307], [2.423, 5.249, 6.813], [5.24, 6.104, 3.654], [5.539, 2.044, 3.836], [9.774, 9.263, 7.333], [1.698, 7.317, 1.551], [1.67, 6.832, 4.995], [3.262, 0.902, 2.955], [5.892, 3.677, 5.834], [10.418, 10.847, 5.338], [0.475, 5.004, 2.121], [5.145, 7.021, 1.082], [7.456, 6.068, 5.317], [4.247, 3.908, 7.962], [2.253, 4.761, 9.486], [3.879, 8.391, 10.962], [11.418, 5.83, 6.757], [7.79, 9.476, 9.062], [8.93, 6.162, 7.518], [7.386, 10.755, 5.043], [3.61, 9.099, 1.874], [0.772, 0.621, 6.665], [7.338, 6.435, 2.587], [9.027, 8.744, 4.754], [7.791, 9.834, 2.624], [5.773, 3.338, 10.742], [1.299, 2.693, 2.944], [6.645, 3.016, 8.304], [8.392, 11.468, 7.455], [10.409, 4.347, 8.761], [11.283, 7.248, 3.199], [2.587, 1.931, 5.258], [0.861, 4.391, 4.795], [0.814, 0.443, 4.053], [10.426, 1.793, 5.347], [6.292, 5.536, 7.616], [6.488, 8.337, 4.324], [9.563, 4.085, 6.133]], "Si": [[0.724, 7.937, 4.258], [5.814, 5.985, 2.099], [7.075, 11.36, 6.515], [6.782, 10.593, 1.584], [10.112, 5.013, 7.378], [2.022, 1.508, 3.802], [3.525, 0.486, 9.128], [6.506, 2.385, 5.079], [7.68, 9.44, 4.187], [9.558, 3.074, 4.892], [11.389, 0.521, 5.335], [4.835, 1.197, 2.66], [3.814, 8.893, 9.409], [9.083, 10.309, 8.437], [1.16, 5.556, 5.869], [1.96, 8.932, 1.891], [0.328, 3.962, 3.331], [4.645, 8.558, 0.782], [10.153, 9.321, 5.774], [6.538, 9.052, 8.132], [6.003, 3.105, 0.752], [2.165, 1.52, 6.782], [8.288, 1.352, 0.072], [6.205, 2.194, 9.627], [5.741, 4.012, 7.407], [6.714, 6.748, 4.086], [2.626, 4.205, 8.085], [0.221, 6.606, 1.74], [7.482, 6.409, 6.913]]}}, "run_times": ["melt and quench on the learned potential PET-MAD-S 1.6 (with VASP's single points, to correct its pressure), 6 runs (96 to 102 atoms): 3,376 to 11,395 s each on 4 vCPUs (AMD EPYC, Intel Xeon).", "r²SCAN+rVV10 relaxation in VASP, 6 runs (96 to 102 atoms): 307 to 1,475 s each on 16 vCPUs (AMD EPYC, Intel Xeon).", "r²SCAN response to a field in VASP, 4 runs (99 to 102 atoms): 767 to 1,479 s each on 16 vCPUs (AMD EPYC, Intel Xeon).", "r²SCAN+rVV10 force constants in VASP, 4 runs (99 to 102 atoms): 575 to 967 s each on 16 vCPUs (AMD EPYC, Intel Xeon).", "r²SCAN+rVV10 elastic constants in VASP, 6 runs (96 to 102 atoms): 670 to 1,703 s each on 16 vCPUs (AMD EPYC, Intel Xeon).", "HSE06 levels in VASP, 4 runs (99 to 102 atoms): 154 to 232 s each on 16 vCPUs (AMD EPYC, Intel Xeon).", "r²SCAN optical spectrum in VASP, 4 runs (99 to 102 atoms): 575 to 959 s each on 16 vCPUs (AMD EPYC, Intel Xeon).", "r²SCAN response to a field in VASP (again, by damped steps, as the Born charges had missed their sum rule), 2 runs (99 to 102 atoms): 2,000 to 2,316 s each on 16 vCPUs (AMD EPYC, Intel Xeon)."]}